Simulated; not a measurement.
{"formula": "K6I2Br3", "space_group": "C2/m", "property": "band gap", "method": {"name": "HSE06, without phonons or spin–orbit coupling, but for the values that name the coupling", "program": "dft", "known_error": "We have no test on such magnets, and in our tests on 44 magnetic insulators of 3d metals HSE06 missed the measured gap by 0.7 eV on average."}, "notes": ["Whether the gap is direct is judged in the zone of the magnetic cell, which is twice as large as the crystal's primitive cell and folds its bands.", "That is with the moments along c, and is only an estimate, since a magnet's band edges may be other states in the two methods.", "The remaining notes are on the crystal's structure and ground state.", "r²SCAN+rVV10 can choose the wrong magnetic order, or give one to a crystal that really has none."], "structure": {"cell": {"a": 8.246, "b": 14.276, "c": 8.271, "beta": 109.46}, "sites": [["K", "4i", 0.264, 0, 0.2645], ["K", "8j", 0.2501, 0.1622, 0.7365], ["I", "4g", 0, 0.1663, 0], ["Br", "2c", 0, 0, 0.5], ["Br", "4h", 0, 0.3302, 0.5]], "relaxed_in": "r²SCAN+rVV10", "starting_structure": "a calculated one from the Alexandria database"}, "values": {"band_gap_eV": 0.6, "gap_type": "indirect", "least_direct_gap_eV": 0.89, "band_gap_with_spin_orbit_eV": 0.6}, "ground_state": {"method": "r²SCAN+rVV10", "program": "dft", "energy_above_hull_meV_per_atom": 43, "band_gap_eV": 0.49, "band_gap_with_spin_orbit_eV": 0.49, "magnetic_order": "antiferromagnetic"}, "notes_on_the_results": {"notes": ["Spin–orbit coupling doesn't change the gap in r²SCAN+rVV10 on this structure, and so is taken not to change HSE06's.", "The remaining notes are on the crystal's structure and ground state.", "Each spin is spread over several atoms or lies between them. The spin density's absolute value adds up to 0.93 μB per formula unit, and the moments within atomic spheres, without their signs, to 0.10. The state that counts as parallel spins has a net moment of 1.00 μB per formula unit."]}, "run_times": {"this_property": ["HSE06 single point with band energies (22 atoms, 4 k-points, bands at 6 k-points, spin-polarised): 2.2 min on 32 vCPUs (Intel Xeon)."]}}